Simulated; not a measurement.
{"formula": "KNa2NpF6", "space_group": "R3", "property": "relaxed structure and formation energy", "method": {"name": "r²SCAN", "program": "dft", "known_error": "On compounds of Pa to Cm in our tests, with or without rVV10, it missed over 50 measured formation enthalpies by 0.07 to 0.08 eV per atom and 147 volumes by 2.2% on average."}, "notes": ["A learned potential took the relaxation's first steps, and DFT finished it. No distortion of lower symmetry was looked for, except any that an order of spins or orbitals brings, so the crystal may be unstable against one.", "The values with spin–orbit coupling rest on a further run, with no atom moved and the spins started along c. All the others leave it out. With Pa to Cm we haven't tested the coupling's effect on the formation energy against measurement, and it can differ much between functionals and between programs.", "The hull is built from a list of measured and predicted phases of these elements, in the same method. Most of those were relaxed by a learned potential and then loosely by DFT, which in a few left the potential's cell as it was.", "In our tests the cohesive energies of Th to Cm missed by up to 1 eV per atom.", "A label such as Na1 counts that element's sites, in the structure's order.", "The formation energy is relative to bcc K, bcc Na, α-Np and F₂ molecules.", "Our list of phases has no other structure of this formula, so none was compared.", "A partly filled 5f shell has several states in r²SCAN, and a calculation can end in one that is up to 0.1 eV per atom above the lowest, with another gap and another ranking of the magnetic orders.", "The moments on neptunium are the spins alone, without the orbital moment, which opposes the spin and is usually as large or larger. The real moments on neptunium, and their order, may be quite different, or they may vanish.", "Neptunium has no stable isotope, so this crystal is radioactive.", "With spin–orbit coupling a gap in r²SCAN is usually too narrow, so it needn't be nearer the real one than the gap without.", "r²SCAN can choose the wrong magnetic order, or give one to a crystal that really has none."], "caution": "Some of these results are doubtful; see the notes after them.", "structure": {"cell": {"a": 6.018, "c": 15.359}, "sites": [["K", "3a", 0, 0, 0], ["Na", "3a", 0, 0, 0.2242], ["Na", "3a", 0, 0, 0.7289], ["Np", "3a", 0, 0, 0.5127], ["F", "9b", 0.0379, 0.6897, 0.7984], ["F", "9b", 0.1023, 0.3708, 0.2889]], "relaxed_in": "r²SCAN", "before_relaxation": {"source": "a calculated one from the Alexandria database", "space_group": "R3", "cell": {"a": 6.114, "c": 16.095}, "sites": [["K", "3a", 0, 0, 0], ["Na", "3a", 0, 0, 0.2138], ["Na", "3a", 0, 0, 0.7235], ["Np", "3a", 0, 0, 0.5132], ["F", "9b", 0.0191, 0.6707, 0.7876], ["F", "9b", 0.0872, 0.3699, 0.277]]}}, "values": {"formation_energy_eV_per_atom": -3.385, "energy_above_hull_meV_per_atom": 69, "cohesive_energy_eV_per_atom": 4.65, "band_gap_eV": 1.71, "gap_is_direct": false, "least_direct_gap_eV": 1.78, "density_g_per_cm3": 4.51, "volume_Å3_per_atom": 16.06, "magnetic_order": "ferromagnetic", "kind_of_order_is_decided_in_this_method": false, "net_moment_μB_per_formula_unit": 4.0, "formation_energy_with_spin_orbit_eV_per_atom": -3.363, "band_gap_with_spin_orbit_eV": 1.5, "dimensions_of_bonding": 3, "is_polar": true, "nearest_neighbours_Å": {"Na–F": 2.23, "Np–F": 2.31, "K–F": 2.61}, "neighbours": {"K": "6 F (3 at 2.61 and 3 at 2.74 Å)", "Na1": "6 F (3 at 2.23 and 3 at 2.33 Å) [NaF₆ octahedron, angles 78 to 102°]", "Na2": "6 F (3 at 2.26 and 3 at 2.31 Å) [NaF₆ octahedron, angles 75 to 100°]", "Np": "6 F (3 at 2.31 and 3 at 2.34 Å)", "F1": "2 Na at 2.26 and 2.33 Å, 1 Np at 2.31 Å and 1 K at 2.74 Å", "F2": "2 Na at 2.23 and 2.31 Å, 1 Np at 2.34 Å and 1 K at 2.61 Å"}, "shortest_distances_of_other_pairs_Å": {"Na–Np": 3.32, "K–Na": 3.44}, "lowest_mixture_of_other_formulas": [{"formula": "KNpF4", "space_group": "Cmmm", "share_of_atoms": 0.6, "formation_energy_eV_per_atom": -3.789, "structure_is_from": "Alexandria"}, {"formula": "NaF", "space_group": "Fm-3m", "share_of_atoms": 0.4, "formation_energy_eV_per_atom": -2.951, "structure_is_from": "the Materials Project"}], "energy_above_that_mixture_meV_per_atom": 69}, "notes_on_the_results": {"notes": ["Through its 6 F, Na1 shares edges with 3 Np, and corners with 6 Na (Na–F–Na 137 to 148°). Through its 6 F, Na2 shares a face with 1 Np, and corners with 6 Na (Na–F–Na 137 to 148°) and 3 Np. Through its 6 F, Np shares a face with 1 Na, edges with 3 Na, and corners with 3 Na. That count leaves out K.", "The magnetic order is undecided, since the lowest states are too close to rank with confidence.", "The gap depends on the order: in r²SCAN and on the same k-points, another state, with opposed spins and no net moment, has a gap that is 0.09 eV wider.", "The magnetic order is in doubt, since the runs that ranked the orders may have filled the orbitals differently.", "The band gap is indirect, from the zone-boundary point k = (0, 0, 1.5) to Γ. Both edges of the gap belong to the majority spin. The least direct gap within one spin lies at Γ. r²SCAN puts the filled 5f levels of neptunium too high and the empty ones too low, so the real gap may be much wider than r²SCAN's, as it was by 1.5 to 2 eV in our tests of three dioxides. Here k is in the reciprocal axes of the conventional cell."]}, "run_times": {"relaxation_and_ground_state": ["The learned potential PET-OMat, first guess at the structure, which DFT may not use (10 atoms): 7 s on 4 vCPUs (Intel Xeon).", "r²SCAN single point, 6 runs (spin-polarised): from 27 s (10 atoms, 50 k-points, light settings) to 13 min (10 atoms, 6×6×6 k-mesh) on 4 vCPUs (Intel Xeon), summing to 20 min.", "r²SCAN single point, 8 runs (20 atoms, spin-polarised): from 73 s (32 k-points, light settings) to 14 min (108 k-points) on 16 vCPUs (Intel Xeon), summing to 40 min.", "r²SCAN relaxation, 5 runs (spin-polarised): from 75 s (20 atoms, 32 k-points, 2 steps) to 3.9 min (20 atoms, 36 k-points, 2 steps) on 16 vCPUs (Intel Xeon), summing to 11 min.", "r²SCAN single point with band energies, 2 runs (10 atoms, 6×6×6 k-mesh, spin-polarised): 3.9 min (bands at 13 k-points) and 4.1 min (bands at 80 k-points) on 16 vCPUs (Intel Xeon).", "r²SCAN single point with band energies (10 atoms, 50 k-points, bands at 13 k-points, spin-polarised): 93 s on 4 vCPUs (AMD EPYC).", "r²SCAN+SOC single point with band energies, 2 runs (10 atoms, 50 k-points): 69 s (bands at 13 k-points) and 83 s (with a search for the band edges over many further k-points) on 16 vCPUs (Intel Xeon).", "Together these used 18 vCPU-hours."]}}